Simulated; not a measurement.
{"formula": "ThMo6S8", "space_group": "R-3", "property": "refractive index and optical absorption", "method": {"name": "r²SCAN by independent particles, moved to HSE06's gap, without excitons, local fields, phonons or spin–orbit coupling", "program": "dft", "known_error": "In our tests on 54 crystals with direct gaps over 1.2 eV, it missed the refractive index measured below the gap by 3% on average, while Abbe numbers were about a quarter too high, and absorption near the edge was often only half the measured."}, "notes": ["The onsets share the error of HSE06's gap. In our tests on 150 semiconductors to which it gave 1 to 4 eV, HSE06 missed the measured gap by 0.3 eV on average, and was up to about 1 eV too narrow in ionic ones.", "Coordinates of k are in the reciprocal axes of the conventional cell."], "values": {"refractive_index_at_long_wavelengths": 3.89, "electronic_permittivity": 15.1, "refractive_index_at_589_nm": 4.72, "refractive_index_at_589_nm_by_polarisation": {"across c": 4.89, "along c": 4.35}, "birefringence_at_long_wavelengths": 0.213, "birefringence_at_589_nm": 0.534, "abbe_number": null, "onset_of_direct_absorption_at_1_per_μm_eV": 1.58, "onset_above_band_gap_eV": 0.19, "onset_of_direct_absorption_at_10_per_μm_eV": 1.69, "direct_absorption_at_589_nm_per_μm": 22, "efficiency_of_an_ideal_solar_cell_0.5_μm_thick_by_direct_absorption_percent": 26.2}, "structure": {"cell": {"a": 9.124, "c": 11.459}, "sites": [["Th", "3a", 0, 0, 0], ["Mo", "18f", 0.0175, 0.1754, 0.4041], ["S", "6c", 0, 0, 0.2417], ["S", "18f", 0.0027, 0.6231, 0.7488]], "relaxed_in": "r²SCAN", "starting_structure": "a calculated one from the Open Quantum Materials Database"}, "ground_state": {"method": "r²SCAN", "program": "dft", "energy_above_hull_meV_per_atom": 0, "magnetic_order": "none"}, "notes_on_the_results": {"notes": ["Every transition is moved up by 0.39 eV, which makes the least direct gap 1.58 eV, as in HSE06. The band gap in HSE06 is 1.40 eV, and without phonons nothing is absorbed between the two.", "The transition across r²SCAN's least direct gap, at a point near k = (0.25, −0.15, 0.61), is weak: its Kane energy 2|p|²/m is 0.35 eV, as a mean over polarisations (0.30 across c and 0.46 along c). The first transition at that point whose mean Kane energy is 1 eV or more lies 1.77 eV higher.", "Up to 9 eV, the mean ε₂, smoothed by 0.1 eV, has peaks of 16 at 2.8 eV and 16 at 4.1 eV.", "Light of 589 nm lies above the direct gap, so the index there is the real part of a complex one, which we haven't tested and which can change fast with the wavelength. The mean index doesn't rise from 656 nm to 486, where it is 4.54 and 4.26, so it has no Abbe number.", "Sunlight (AM1.5G) offers 33.0 mA/cm² above the band gap of 1.40 eV, of which a film 500 nm thick on a mirror, with no reflection at its front, absorbs 26.0 by direct transitions. With only the radiative loss of a perfect absorber with that gap, a film's efficiency would be 26.2%.", "The remaining notes are on the crystal's structure and ground state.", "At its size, the gap in r²SCAN is typically 20 to 40% too narrow, by our tests, and can be under half the real one."]}, "run_times": {"this_property": ["HSE06 single point with band energies (15 atoms, 54 k-points, bands at 5 k-points): 60 s on 16 vCPUs (Intel Xeon).", "r²SCAN single point with independent-particle optics (15 atoms, 54 k-points, 169 bands, k·p interpolation between the k-points): 2.0 min on 4 vCPUs (Intel Xeon).", "r²SCAN single point with independent-particle optics (15 atoms, 54 k-points, 1 k-point for the optics, 63 empty bands): 28 s on 4 vCPUs (Intel Xeon).", "Together these used 26 vCPU-minutes."]}}